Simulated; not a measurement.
{"formula": "Rb2TiTeO6", "space_group": "R3", "property": "lattice thermal conductivity", "of": {"temperature_K": 300}, "method": {"name": "the phonons' Boltzmann equation with three-phonon, four-phonon and isotope scattering, and wave-like tunnelling between branches, on forces from r²SCAN", "program": "The DFT code, phono3py 4.13 and FourPhonon 1.3, with our own scripts for the force constants", "known_error": "In our test of r²SCAN near 300 K on 44 crystals that are bonded in three dimensions, it lay typically 13% above single crystals' measured values and 50% above polycrystals', and one in ten was off by a factor of 2."}, "notes": ["The crystal is taken as perfectly ordered, and any mixing of its elements on one kind of site, as in a solid solution, would usually lower the conductivity, and greatly if their masses differ widely.", "The conductivity is a mean over directions, for the perfect lattice as it is at 0 K, whether or not that survives to this temperature.", "The force constants were fitted to the forces in 142 randomly displaced supercells, with Born charges found by perturbation theory with r²SCAN.", "The strongest bonds set the cubic forces' share, which says little of a loosely held atom.", "The carriers' medians are weighted by the heat that each mode carries, and that of the free path needn't be the product of the other two. These medians follow whichever modes still carry the heat, so more scattering can raise them.", "The carriers' speed along a direction is only its part that way, and the figures that name no direction are of the mean.", "Branches are counted from the lowest at each wavevector.", "The phonons' mesh has 1,089 wavevectors, and a listed mode's share of the heat is that of all its equivalent wavevectors together. The modes nearest Γ also stand for the longer waves that the mesh misses, so their shares, and those of the lowest frequencies, depend on the mesh.", "Tunnelling between branches is in the conductivity, and is left out of the shares of the heat and of the medians.", "An element's sites are numbered in the order in which the structure lists them.", "Wavevectors q are in the reciprocal axes of the conventional cell.", "The values leave out spin–orbit coupling.", "The remaining notes are on the crystal's structure and ground state.", "The gap in r²SCAN is typically 20 to 30% too narrow, by our tests."], "values": {"conductivity_W_per_m_K": 3.1, "conductivity_by_axis_W_per_m_K": {"a": 3.8, "b": 3.8, "c": 1.7}, "isotopically_pure_conductivity_W_per_m_K": 3.1, "conductivity_in_100_nm_grains_W_per_m_K": 2.3, "conductivity_by_axis_within_one_100_nm_grain_W_per_m_K": {"a": 2.8, "b": 2.8, "c": 1.3}, "frequency_below_which_heat_is_carried_in_100_nm_grains_cm-1": {"50%": 59, "90%": 184}, "percent_of_heat_by_the_lowest_three_branches_in_100_nm_grains": 65, "lattice_thermal_diffusivity_mm2_per_s": 1.5, "isochoric_heat_capacity_MJ_per_m3_K": 2.02, "heat_carriers": {"median_free_path_nm": 23, "median_speed_km_per_s": 2.7, "median_lifetime_ps": 8.2, "percent_of_heat_capacity_that_carries_half_the_heat": 0.88}, "heat_carriers_along_the_best_direction": {"median_speed_km_per_s": 2.1, "median_lifetime_ps": 8.1, "percent_of_heat_capacity_that_carries_half_the_heat": 0.57}, "heat_carriers_along_the_worst_direction": {"median_speed_km_per_s": 1.6, "median_lifetime_ps": 8.9, "percent_of_heat_capacity_that_carries_half_the_heat": 0.53}, "frequency_below_which_heat_is_carried_cm-1": {"50%": 47, "90%": 163}, "percent_of_heat_by_frequency_cm-1": {"0 to 50": 51, "50 to 100": 31, "100 to 150": 8, "150 to 200": 4, "200 to 250": 1, "250 to 300": 1, "over 300": 5}, "percent_of_heat_by_branch": {"1": 21, "2": 24, "3": 29, "4": 5, "5": 4, "6": 1, "7 to 30": 16}, "modes_that_carry_the_most_heat": [{"branch": 3, "at": "q = (1/11, 0, 0)", "equivalent_wavevectors": 6, "frequency_cm-1": 40, "speed_km_per_s": 5.8, "lifetime_ps": 33, "percent_of_heat": 10.4}, {"branch": 3, "at": "q = (1/11, 0, 1/3)", "equivalent_wavevectors": 6, "frequency_cm-1": 46, "speed_km_per_s": 5.6, "lifetime_ps": 17, "percent_of_heat": 4.0}, {"branch": 3, "at": "q = (0, 1/11, 1/3)", "equivalent_wavevectors": 6, "frequency_cm-1": 43, "speed_km_per_s": 5.4, "lifetime_ps": 16, "percent_of_heat": 3.7}, {"branch": 2, "at": "q = (1/11, 0, 0)", "equivalent_wavevectors": 6, "frequency_cm-1": 21, "speed_km_per_s": 3.3, "lifetime_ps": 31, "percent_of_heat": 3.0}, {"branch": 1, "at": "q = (1/11, 0, 0)", "equivalent_wavevectors": 6, "frequency_cm-1": 13, "speed_km_per_s": 2.1, "lifetime_ps": 47, "percent_of_heat": 1.9}, {"branch": 1, "at": "q = (0, 1/11, 1/3)", "equivalent_wavevectors": 6, "frequency_cm-1": 24, "speed_km_per_s": 3.4, "lifetime_ps": 22, "percent_of_heat": 1.9}, {"branch": 2, "at": "q = (0, 1/11, 1/3)", "equivalent_wavevectors": 6, "frequency_cm-1": 26, "speed_km_per_s": 3.0, "lifetime_ps": 26, "percent_of_heat": 1.9}, {"branch": 1, "at": "q = (1/11, 0, 1/3)", "equivalent_wavevectors": 6, "frequency_cm-1": 21, "speed_km_per_s": 2.9, "lifetime_ps": 28, "percent_of_heat": 1.7}], "heat_capacity_weighted_anharmonic_linewidth_percent_of_frequency": 2.3, "cubic_forces_at_classical_thermal_displacements_percent_of_harmonic": 14, "four_phonon_percent_of_heat_carrying_phonons_scattering": 8, "tunnelling_percent_of_conductivity": 7}, "structure": {"cell": {"a": 5.356, "c": 19.239}, "sites": [["Rb", "3a", 0, 0, 0], ["Rb", "3a", 0, 0, 0.2756], ["Ti", "3a", 0, 0, 0.4733], ["Te", "3a", 0, 0, 0.8009], ["O", "9b", 0.0818, 0.3353, 0.4114], ["O", "9b", 0.0808, 0.7382, 0.5276]], "relaxed_in": "r²SCAN", "starting_structure": "a calculated one, made by putting other elements into a structure from the Materials Project or the Crystallography Open Database and relaxing it with the learned potential PET-OMat"}, "ground_state": {"method": "r²SCAN", "program": "dft", "energy_above_hull_meV_per_atom": 9, "magnetic_order": "none"}, "notes_on_the_results": {"notes": ["The conductivity would be 8% higher without four-phonon scattering, and unchanged in the relaxation-time approximation.", "Our own correction for the longest sound waves, which phono3py's mesh samples poorly, gives 12% of the conductivity.", "The grains' walls are taken to scatter every phonon. The conductivity in grains includes 0.21 W/(m K) of tunnelling, which was calculated again with the walls' scattering added to the modes' widths. The values by axis within one grain include tunnelling.", "Tunnelling isn't calculated again for the mean values without four-phonon scattering and with one isotope of each element, but is held at 0.21 W/(m K).", "By the fitted force constants, the lowest optical mode at Γ is 97 cm⁻¹, moving the atoms mostly along c, with 93% of its kinetic energy on Rb (61% on Rb2 and 31% on Rb1); and the lowest mode of the waves that double the cell, at q = (1/2, 0, 1/2), is 44 cm⁻¹, moving the atoms mostly perpendicular to c, with 54% of its kinetic energy on Rb (28% on Rb1 and 26% on Rb2), 21% on O (11% on O2 and 10% on O1) and 19% on Te. A mode can be low because its atoms are heavy, so these shares needn't show which atom is held most loosely.", "A separate calculation of its harmonic spectrum, by frozen waves, found no imaginary mode at its own wavevectors."]}, "run_times": {"this_property": ["Drawing of randomly displaced supercells: 2 s on 4 vCPUs (AMD EPYC).", "r²SCAN single point, 132 runs: from 5 s (30 atoms, 6 k-points) to 17 s (50 atoms, 6 k-points) on 4 vCPUs (AMD EPYC), summing to 22 min.", "r²SCAN single point, 14 runs (50 atoms): from 5 s (2×2×2 k-mesh) to 35 s (12 k-points) on 16 vCPUs, summing to 3.0 min.", "r²SCAN DFPT permittivity and Born charges with their ground state (10 atoms, 100 k-points, further k-points of its own for the field's response): 21 s on 16 vCPUs (Intel Xeon).", "phono3py and FourPhonon, phonon Boltzmann transport with three-phonon scattering and randomly sampled four-phonon processes, after a fit of force constants to given forces (10 atoms, 1,089 three-phonon q-points): 4.6 min on 16 vCPUs (AMD EPYC).", "Together these used 3.6 vCPU-hours."]}}